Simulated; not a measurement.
{"film": "amorphous In–Ga–Zn oxide (In:Ga:Zn = 3:1:2)", "defect": "none", "method": "Plane-wave PAW DFT in VASP 6.6.1, with the potentials In_d, Ga_d_GW, Zn, O and H, at 450 eV, in a periodic amorphous cell of about 72 metal atoms, made self-consistent at the one k-point (¼, ¼, ¼). Each run begins with a rough one in PBEsol, which in a charged cell gives a BRMIX warning, as it starts from neutral atoms. Every run is a single point at a structure that r²SCAN relaxed in our DFT code, in a cell that a learned potential had quenched. r²SCAN and LAK are meta-GGAs, and HSE06 is a screened hybrid. A quadrupole coupling, as NMR sees it, is C_Q = eQV_zz/h, where V_zz is the largest principal value in size of the electric field gradient at the nucleus, with the atoms at rest and no spin. η is that tensor's asymmetry, from 0 to 1, and near 1 the sign of C_Q means little. Q is 2.85783 for ²H, −25.58 for ¹⁷O, 772 for ¹¹⁵In, 107 for ⁷¹Ga and 122 for ⁶⁷Zn, in mb (Pyykkö, Mol. Phys. 116, 1328, 2018), the last good to 8%. The cores are frozen, so their polarisation is left out. Semicore r²SCAN frees the s and p shells under the metals' d shells, with their _sv_GW potentials at 520 eV. In, Ga and Zn count as bonded to O within 2.65, 2.35 and 2.5 Å, and to H within 2.45, 2.2 and 2.25, and H to O within 1.3.", "film's_making": "The film is modelled by 7 cubic, periodic and stoichiometric cells of 168 atoms, with no surface and no hydrogen of their own. A learned potential cooled each from a melt, at 10 K/ps from 1,900 to 700 K, at no pressure. 1 more of this film's cells was dropped for beginning to crystallise. r²SCAN relaxed the cells to zero pressure, though a cube keeps a shear stress of about 1 GPa, and aged them: it put a vacancy (neutral, and +2) or a proton at each O, or a hydride beside each metal atom, relaxed, undid that and relaxed again, and kept any form that was over 0.04 eV lower with no O–O or metal–metal bond. A wider search can still find lower ones. A sputtered or ALD film isn't made so, and its structure may differ.", "known_errors": "Against PySCF's r²SCAN with all electrons in 11 small molecules, the gradients at In, Ga and Zn were on average 10 to 12% too small with the usual potentials, and 2 to 4% with semicore ones, which free the next s and p shells. With either they were about 4% too small at O, and 3% too large at H. In four cells of amorphous InGaZnO₄, semicore potentials raised In's by 10%, Ga's by 9% and Zn's by 4%. No value here is corrected for that. In five defects' cells with the usual potentials, a cutoff of 600 eV or four k-points moved an element's in r²SCAN by under 1% on average. No larger cell was tried, and no second code has repeated a film.", "lab_check": "Against seven measured couplings of Zn, Ga and O in crystalline oxides and hydroxides, r²SCAN's median miss was 20%, which misses our bar of 15%, LAK's 20% and HSE06's 18%. r²SCAN's were 20 to 26% too small at three Ga, 43% at the one Zn, and up to 17% too large at three O. With semicore potentials, which we tried afterwards, its median miss was 18%. We found none at In or H, or in a film.", "series": "Quadrupole couplings: perfect cells of amorphous In–Ga–Zn oxide (In:Ga:Zn = 3:1:2)", "cell": {"name": "cell 1", "atoms": "In36 Ga12 Zn24 O96", "side_Å": 12.97, "film's_density_g/cm³": 6.19}, "¹¹⁵In": {"columns": "the atom (and its neighbours), its shortest and longest bonds in Å, C_Q in MHz in r²SCAN, LAK, HSE06 and semicore r²SCAN, and η in r²SCAN", "rows": ["0 (6 O) 2.14 2.27 113 111 119 124 0.48", "1 (5 O) 2.06 2.19 130 129 139 141 0.85", "2 (5 O) 2.01 2.15 131 130 140 142 0.38", "3 (4 O) 2.05 2.15 266 260 282 298 0.95", "4 (6 O) 2.06 2.41 261 260 273 289 0.69", "5 (6 O) 2.13 2.28 155 153 164 163 0.63", "6 (5 O) 2.07 2.21 -137 -136 -145 -141 0.77", "7 (5 O) 2.08 2.16 -220 -218 -233 -253 0.49", "8 (6 O) 2.14 2.31 141 140 148 158 0.37", "9 (6 O) 2.10 2.59 -250 -250 -263 -265 0.85", "10 (6 O) 2.09 2.31 209 207 219 231 0.72", "11 (6 O) 2.10 2.25 147 145 155 -175 0.99", "12 (5 O) 2.08 2.25 -134 -133 -141 -146 0.57", "13 (6 O) 2.02 2.52 -254 -253 -267 -256 0.40", "14 (5 O) 2.08 2.29 248 246 261 275 0.47", "15 (5 O) 2.05 2.31 -206 -205 -220 -225 0.39", "16 (6 O) 2.06 2.42 -228 -228 -240 -244 0.45", "17 (5 O) 2.14 2.24 221 218 234 253 0.18", "18 (6 O) 2.13 2.32 83 -82 87 94 0.99", "19 (5 O) 2.06 2.29 -240 -237 -255 -264 0.29", "20 (5 O) 2.05 2.32 -429 -423 -456 -459 0.34", "21 (5 O) 2.02 2.30 -252 -251 -268 -271 0.61", "22 (5 O) 2.08 2.23 254 251 267 286 0.64", "23 (5 O) 2.08 2.19 276 270 291 318 0.30", "24 (5 O) 1.99 2.24 -270 -268 -286 -289 0.62", "25 (6 O) 2.06 2.33 191 191 198 197 0.86", "26 (6 O) 2.13 2.33 -193 -191 -203 -216 0.14", "27 (6 O) 2.07 2.37 219 216 230 232 0.88", "28 (5 O) 2.03 2.40 -357 -355 -380 -385 0.37", "29 (5 O) 2.07 2.28 94 94 99 101 0.56", "30 (5 O) 2.09 2.23 272 269 290 315 0.22", "31 (5 O) 2.09 2.27 254 251 266 282 0.74", "32 (6 O) 2.09 2.29 -151 -149 -157 -154 0.44", "33 (7 O) 2.06 2.45 -286 -285 -301 -310 0.10", "34 (5 O) 2.08 2.23 -130 -129 -138 -140 0.65", "35 (6 O) 2.07 2.55 -337 -336 -356 -356 0.36"], "mean_size_of_C_Q_MHz": {"all": {"r²SCAN": 215, "LAK": 213, "HSE06": 227, "semicore r²SCAN": 235}, "the 19 with 5 O": {"r²SCAN": 224, "LAK": 222, "HSE06": 237, "semicore r²SCAN": 247}, "the 15 with 6 O": {"r²SCAN": 195, "LAK": 194, "HSE06": 205, "semicore r²SCAN": 210}}}, "⁷¹Ga": {"columns": "the atom (and its neighbours), its shortest and longest bonds in Å, C_Q in MHz in r²SCAN, LAK, HSE06 and semicore r²SCAN, and η in r²SCAN", "rows": ["36 (5 O) 1.87 2.11 -14.8 -14.9 -15.3 -16.0 0.53", "37 (4 O) 1.81 1.85 20.3 20.1 20.9 22.2 0.45", "38 (5 O) 1.82 2.12 -17.7 -17.9 -18.4 -19.0 0.86", "39 (4 O) 1.82 1.87 10.2 10.1 10.4 11.3 0.69", "40 (4 O) 1.82 1.87 15.7 15.7 16.3 17.5 0.87", "41 (5 O) 1.88 2.09 -18.5 -18.7 -19.0 -20.0 0.18", "42 (4 O) 1.83 1.89 -15.3 -15.3 -16.0 -17.0 0.54", "43 (4 O) 1.85 1.90 -16.3 -16.1 -17.0 -17.6 0.82", "44 (4 O) 1.85 1.88 13.9 13.9 14.3 15.5 0.76", "45 (4 O) 1.80 1.87 -16.9 -16.9 -17.6 -18.0 0.61", "46 (4 O) 1.82 1.91 12.6 12.7 13.1 13.3 0.67", "47 (4 O) 1.83 1.86 -11.0 -11.0 -11.5 -12.3 0.50"], "mean_size_of_C_Q_MHz": {"all": {"r²SCAN": 15.3, "LAK": 15.3, "HSE06": 15.8, "semicore r²SCAN": 16.6}, "the 9 with 4 O": {"r²SCAN": 14.7, "LAK": 14.6, "HSE06": 15.2, "semicore r²SCAN": 16.1}, "the 3 with 5 O": {"r²SCAN": 17.0, "LAK": 17.2, "HSE06": 17.6, "semicore r²SCAN": 18.3}}}, "⁶⁷Zn": {"columns": "the atom (and its neighbours), its shortest and longest bonds in Å, C_Q in MHz in r²SCAN, LAK, HSE06 and semicore r²SCAN, and η in r²SCAN", "rows": ["48 (4 O) 1.93 2.00 21.7 22.1 21.9 22.8 0.51", "49 (4 O) 1.92 2.04 16.2 16.5 16.6 17.7 0.35", "50 (4 O) 1.95 2.08 -17.7 -18.0 -18.4 -18.5 0.56", "51 (4 O) 1.96 2.02 -7.7 -7.9 -8.1 -8.6 0.59", "52 (4 O) 1.89 2.06 -13.6 -13.8 -14.2 -14.4 0.76", "53 (4 O) 1.94 2.08 17.3 17.6 17.9 17.4 0.87", "54 (4 O) 1.91 2.21 -17.7 -18.0 -18.2 -18.6 0.86", "55 (5 O) 1.92 2.21 26.3 26.9 26.7 27.4 0.69", "56 (4 O) 1.90 2.03 35.0 35.7 35.1 36.5 0.19", "57 (5 O) 1.91 2.31 -15.2 15.7 15.8 -15.1 1.00", "58 (4 O) 1.91 2.00 14.4 14.6 14.8 14.3 0.65", "59 (4 O) 1.89 2.09 29.2 29.8 30.0 29.5 0.54", "60 (4 O) 1.94 2.03 12.0 12.2 12.1 12.8 0.41", "61 (4 O) 1.92 2.02 -11.1 -11.3 -11.3 -11.8 0.90", "62 (4 O) 1.90 2.00 -20.2 -20.4 -21.2 -20.9 0.87", "63 (4 O) 1.87 2.07 -29.8 -30.2 -31.1 -30.7 0.61", "64 (4 O) 1.89 2.08 -26.4 -26.8 -27.6 -27.2 0.53", "65 (4 O) 1.96 2.08 19.0 19.6 19.6 19.3 0.54", "66 (5 O) 1.94 2.39 -14.4 -14.8 -14.8 -15.2 0.84", "67 (4 O) 1.91 2.00 20.4 20.8 20.9 20.8 0.85", "68 (4 O) 1.89 2.02 17.9 18.3 18.4 17.8 0.19", "69 (4 O) 1.98 2.09 25.2 25.7 25.6 26.2 0.70", "70 (4 O) 1.95 2.04 -15.2 -15.5 -15.8 -16.0 0.70", "71 (4 O) 1.94 1.99 10.1 10.4 10.4 10.9 0.33"], "mean_size_of_C_Q_MHz": {"all": {"r²SCAN": 18.9, "LAK": 19.3, "HSE06": 19.4, "semicore r²SCAN": 19.6}, "the 21 with 4 O": {"r²SCAN": 18.9, "LAK": 19.3, "HSE06": 19.5, "semicore r²SCAN": 19.7}, "the 3 with 5 O": {"r²SCAN": 18.6, "LAK": 19.1, "HSE06": 19.1, "semicore r²SCAN": 19.2}}}, "¹⁷O": {"columns": "the atom (and its neighbours), its shortest and longest bonds in Å, C_Q in MHz in r²SCAN, LAK, HSE06 and semicore r²SCAN, and η in r²SCAN", "rows": ["72 (In3Zn) 2.06 2.24 1.26 1.19 1.37 1.25 0.96", "73 (In3) 2.10 2.24 4.75 4.43 5.02 4.74 0.46", "74 (InGaZn2) 2.01 2.29 2.04 1.95 2.13 2.04 0.28", "75 (InGaZn) 1.84 2.09 5.55 5.18 5.77 5.55 0.58", "76 (InZn2) 1.89 2.06 4.50 4.24 4.71 4.50 0.68", "77 (In3Zn) 2.01 2.34 3.00 2.80 3.16 2.98 0.84", "78 (InGaZn) 1.83 2.07 4.94 4.52 5.17 4.95 0.53", "79 (In4) 2.13 2.45 3.02 2.93 3.11 3.02 0.83", "80 (In2GaZn) 1.85 2.27 3.12 2.98 3.24 3.12 0.83", "81 (In2Ga) 1.82 2.12 5.38 4.92 5.66 5.39 0.51", "82 (In3Zn) 1.87 2.59 4.09 3.78 4.25 4.07 0.07", "83 (In2GaZn) 1.90 2.41 3.54 3.34 3.65 3.53 0.57", "84 (In3Zn) 1.96 2.18 3.25 3.00 3.41 3.25 0.11", "85 (InGa2Zn) 1.86 2.19 3.19 3.04 -3.34 -3.19 0.99", "86 (In2Ga) 1.85 2.07 3.11 2.87 3.31 3.10 0.54", "87 (In2GaZn) 1.84 2.29 -2.84 -2.70 -2.98 -2.86 0.38", "88 (In2Ga) 1.82 2.16 4.33 4.00 4.58 4.33 0.42", "89 (InGa2) 1.85 2.22 6.12 5.78 6.33 6.13 0.54", "90 (In4) 2.15 2.25 -2.87 -2.82 -2.93 -2.87 0.61", "91 (In4) 2.13 2.39 -2.12 -2.01 -2.26 -2.11 0.38", "92 (In3Zn) 2.14 2.21 3.50 3.31 3.69 3.49 0.52", "93 (In2Zn) 1.90 2.06 5.36 4.94 5.60 5.35 0.11", "94 (In2GaZn) 1.90 2.22 1.82 1.79 1.85 1.82 0.62", "95 (GaZn3) 1.91 2.02 -1.96 -1.86 -2.09 -1.98 0.64", "96 (InGaZn2) 2.00 2.16 -2.54 -2.54 -2.59 -2.54 0.83", "97 (In2GaZn) 1.86 2.24 1.48 1.40 1.51 1.48 0.58", "98 (InGaZn) 1.83 2.21 3.08 2.79 3.30 3.09 0.52", "99 (In3Zn) 1.92 2.28 -1.71 -1.63 -1.74 -1.69 0.51", "100 (In2Zn2) 1.94 2.10 -2.23 -2.08 -2.37 -2.22 0.96", "101 (In2Ga) 1.95 2.10 4.84 4.42 5.08 4.83 0.36", "102 (In2Zn2) 1.90 2.29 -2.56 -2.49 -2.63 -2.56 0.58", "103 (Ga2Zn) 1.83 1.96 5.35 5.01 5.53 5.36 0.19", "104 (In3Zn) 1.97 2.31 3.22 3.06 3.41 3.21 0.55", "105 (In2Zn) 1.89 2.11 3.38 3.09 3.61 3.38 0.33", "106 (InGa2) 1.86 2.11 5.40 5.06 5.58 5.40 0.13", "107 (InZn2) 1.89 2.04 4.22 3.92 4.39 4.21 0.89", "108 (InGaZn2) 1.91 2.11 1.69 1.56 1.78 1.68 0.57", "109 (InZn3) 1.89 2.15 0.46 -0.37 0.48 0.44 0.79", "110 (In2Zn2) 1.96 2.21 2.29 2.28 2.35 2.28 0.98", "111 (In2Zn) 1.92 2.10 4.09 3.65 4.39 4.10 0.34", "112 (In3Zn) 1.99 2.20 -1.84 -1.76 -1.97 -1.84 0.54", "113 (In3) 2.06 2.14 4.89 4.51 5.15 4.88 0.18", "114 (In3Ga) 1.85 2.42 -3.96 -3.75 -4.13 -3.96 0.57", "115 (In2Ga) 1.81 2.14 4.83 4.45 5.06 4.83 0.77", "116 (In3Zn) 1.92 2.23 1.44 1.42 -1.51 1.42 0.93", "117 (InGaZn) 1.85 2.19 4.73 -4.31 5.02 4.74 1.00", "118 (InGaZn) 1.87 2.09 6.24 5.83 6.46 6.23 0.54", "119 (In2Zn) 1.94 2.06 4.73 4.27 5.03 4.72 0.66", "120 (In2Zn2) 1.96 2.31 -3.13 2.99 -3.24 -3.10 0.96", "121 (InGaZn) 1.86 2.13 3.85 3.59 4.05 3.85 0.77", "122 (In2Ga) 1.85 2.14 4.86 4.49 5.12 4.86 0.43", "123 (In3Ga) 1.87 2.52 -3.02 -2.80 -3.19 -3.04 0.91", "124 (InGaZn2) 1.87 2.30 2.81 2.73 2.92 2.81 0.91", "125 (Ga2Zn) 1.82 1.94 5.90 5.51 6.08 5.91 0.55", "126 (In3Zn) 1.98 2.23 2.22 2.10 2.25 2.21 0.50", "127 (In2Ga) 1.85 2.20 4.34 4.02 4.54 4.35 0.66", "128 (InGaZn2) 1.87 2.17 -3.09 -2.98 -3.17 -3.10 0.45", "129 (In3Zn) 2.01 2.31 -2.42 -2.34 -2.49 -2.40 0.77", "130 (InZn3) 1.95 2.25 1.51 1.43 1.55 1.50 0.89", "131 (In3Zn) 2.03 2.55 1.61 1.51 1.74 1.60 0.81", "132 (In3Zn) 2.01 2.33 3.89 3.63 4.09 3.88 0.74", "133 (In4) 2.10 2.29 2.96 2.77 3.10 2.94 0.61", "134 (InZn2) 1.92 2.05 4.55 4.18 4.81 4.55 0.38", "135 (In3Zn) 1.94 2.33 1.72 1.64 1.76 1.71 0.72", "136 (In3Zn) 1.93 2.30 2.00 1.93 2.07 1.99 0.93", "137 (In2Ga) 1.88 2.17 4.85 4.47 5.13 4.86 0.56", "138 (In3) 2.08 2.16 4.21 3.93 4.44 4.20 0.69", "139 (In2Zn2) 1.98 2.27 2.95 2.80 3.10 2.94 0.74", "140 (In2Ga) 1.85 2.12 5.05 4.76 5.26 5.05 0.32", "141 (In2Zn) 1.98 2.21 3.75 3.44 3.95 3.74 0.58", "142 (In3) 2.07 2.14 4.98 4.61 5.24 4.98 0.12", "143 (In2Ga) 1.86 2.11 5.39 4.96 5.66 5.39 0.46", "144 (In3Ga) 1.88 2.28 -2.95 -2.85 -3.05 -2.95 0.88", "145 (In3Zn) 1.92 2.40 -2.54 -2.39 -2.70 -2.51 0.24", "146 (In3Zn) 2.00 2.33 -2.58 -2.35 -2.84 -2.58 0.90", "147 (Ga2Zn) 1.80 1.98 -4.96 -4.69 -5.18 -4.98 0.58", "148 (In3) 2.05 2.19 6.13 5.66 6.44 6.11 0.50", "149 (In2Zn) 1.91 2.07 4.45 4.06 4.68 4.44 0.17", "150 (In3Zn) 2.00 2.24 1.70 1.63 1.73 1.69 0.74", "151 (InGaZn) 1.83 2.10 5.57 5.21 5.77 5.58 0.44", "152 (In2GaZn) 1.93 2.31 4.47 4.23 4.68 4.47 0.90", "153 (In4) 2.14 2.31 2.37 -2.24 2.53 2.35 0.98", "154 (InGaZn2) 1.94 2.24 2.91 2.81 3.03 2.92 0.20", "155 (InGaZn2) 1.87 2.15 2.79 2.66 2.91 2.81 0.61", "156 (Ga2Zn2) 1.89 2.01 2.31 2.24 2.38 2.32 0.61", "157 (In2Zn2) 1.94 2.18 2.13 2.04 2.22 2.12 0.77", "158 (InGaZn) 1.86 2.17 2.80 2.66 2.89 2.79 0.89", "159 (In3Zn) 2.00 2.27 -1.73 -1.62 -1.88 -1.74 0.59", "160 (In3Zn) 1.96 2.27 -1.21 -1.06 -1.37 -1.20 0.12", "161 (In2Zn2) 1.99 2.15 1.71 1.63 1.80 1.71 0.67", "162 (InGa2) 1.86 2.17 6.38 5.97 6.62 6.40 0.35", "163 (In4) 2.10 2.22 -1.77 -1.62 -1.91 -1.76 0.38", "164 (Zn4) 1.91 2.21 2.23 2.17 -2.30 2.22 0.99", "165 (InZn3) 1.95 2.39 3.02 -2.86 3.14 3.02 0.95", "166 (In2Zn2) 2.00 2.16 -1.07 -1.03 -1.20 -1.09 0.81", "167 (In3Zn) 1.99 2.31 -1.43 -1.24 -1.58 -1.43 0.73"], "mean_size_of_C_Q_MHz": {"all": {"r²SCAN": 3.37, "LAK": 3.15, "HSE06": 3.53, "semicore r²SCAN": 3.36}, "the 38 with 3 metals": {"r²SCAN": 4.78, "LAK": 4.43, "HSE06": 5.02, "semicore r²SCAN": 4.79}, "the 58 with 4 metals": {"r²SCAN": 2.44, "LAK": 2.31, "HSE06": 2.55, "semicore r²SCAN": 2.43}}}, "run_times": ["r²SCAN ground state, with core levels and field gradients, in VASP (168 atoms): 529 s on 16 vCPUs (AMD EPYC).", "LAK ground state, with core levels and field gradients, in VASP (168 atoms): 781 s on 16 vCPUs (AMD EPYC).", "HSE06 ground state, with core levels and field gradients, in VASP (168 atoms): 2,502 s on 16 vCPUs (Intel Xeon).", "semicore r²SCAN ground state, with core levels and field gradients, in VASP (168 atoms): 1,994 s on 16 vCPUs (AMD EPYC)."]}